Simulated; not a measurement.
{"formula": "LiCa3SbO6", "space_group": "R-3c", "property": "phonon spectrum", "method": {"name": "harmonic phonons by finite displacements in r²SCAN", "program": "The DFT code for the forces and phonopy 4.13 for the interpolation, with our own scripts for the force constants and sums", "known_error": "In our tests of r²SCAN on insulators without moments, the highest optical frequency at Γ, without any longitudinal shift, was typically 1.3% from the measured one (91 crystals) and the entropy at 298 K 1.2% (62), with nine in ten within about 6 and 4%, but one soft polar mode was 30% too low."}, "notes": ["The force constants are from frozen waves at 4 distinct wavevectors, on a superlattice that is at least 13 Å across.", "The LO–TO splitting is from Born charges and ε∞ found by perturbation theory with r²SCAN.", "The optical frequencies at Γ are without the shift of the longitudinal modes.", "The sums over the modes are given whether or not the crystal survives to each temperature, and leave out anharmonicity and thermal expansion.", "An instability between the calculated wavevectors could be missed, as could a weak one to a uniform strain.", "The Debye temperature is that of a Debye spectrum with the same mean frequency, and can lie far from the usual one, which rests on the sound waves.", "The dispersion's lines are in the reciprocal axes of the conventional cell, and run from Γ up to the wave that doubles the primitive cell. A point with * is interpolated, which is least sure for the lowest branches, and can make a real mode imaginary. At ζ = 0 the longitudinal modes have their shift for that direction.", "Wavevectors q are in the reciprocal axes of the conventional cell.", "The values leave out spin–orbit coupling.", "The remaining notes are on the crystal's structure and ground state.", "The gap in r²SCAN is typically 20 to 30% too narrow, by our tests."], "caution": "Some of these results are doubtful; see the notes after them.", "values": {"has_imaginary_modes": null, "highest_frequency_cm-1": 728, "optical_frequencies_at_gamma_cm-1": [103, 103, 129, 129, 141, 146, 146, 147, 147, 152, 160, 162, 162, 165, 165, 171, 188, 210, 220, 220, 231, 231, 233, 236, 240, 240, 244, 244, 251, 258, 258, 265, 275, 306, 306, 319, 335, 341, 341, 374, 374, 383, 383, 411, 421, 421, 432, 432, 432, 443, 480, 589, 589, 603, 611, 611, 637, 639, 639, 641, 641, 715, 716], "highest_longitudinal_frequency_at_gamma_cm-1": 728, "frequencies_at_zone_boundary_cm-1": {"q = (0, 1/2, 1)": [18, 85, 92, 98, 120, 120, 123, 124, 124, 124, 138, 153, 161, 162, 169, 174, 175, 186, 202, 203, 206, 208, 217, 219, 223, 224, 231, 236, 240, 250, 259, 263, 273, 275, 276, 279, 291, 299, 307, 327, 327, 350, 370, 380, 393, 401, 403, 422, 422, 439, 449, 455, 462, 485, 548, 569, 613, 618, 628, 635, 637, 651, 683, 707, 721, 721], "q = (1/2, 0, 1/2)": [74, 74, 102, 102, 108, 108, 119, 119, 130, 130, 141, 141, 161, 161, 168, 168, 186, 186, 201, 201, 206, 206, 213, 213, 220, 220, 229, 229, 245, 245, 252, 252, 271, 271, 290, 290, 301, 301, 331, 331, 338, 338, 379, 379, 403, 403, 412, 412, 425, 425, 450, 450, 469, 469, 585, 585, 604, 604, 629, 629, 635, 635, 696, 696, 720, 720], "q = (0, 0, 3/2)": [91, 91, 91, 91, 92, 92, 138, 138, 138, 138, 156, 156, 167, 167, 167, 167, 188, 188, 188, 188, 192, 192, 220, 220, 220, 220, 241, 241, 249, 249, 249, 249, 271, 271, 297, 297, 304, 304, 304, 304, 349, 349, 365, 365, 365, 365, 432, 432, 440, 440, 440, 440, 476, 476, 570, 570, 570, 570, 654, 654, 674, 674, 674, 674, 723, 723]}, "dispersion_cm-1": {"(ζ, 0, 0)": {"ζ = 0": [0, 0, 0, 103, 103, 129, 141, 144, 146, 147, 147, 152, 152, 160, 162, 162, 165, 165, 171, 188, 210, 220, 220, 231, 231, 233, 236, 240, 244, 244, 251, 254, 258, 265, 275, 306, 306, 314, 319, 335, 341, 354, 374, 383, 383, 411, 416, 421, 421, 432, 432, 443, 480, 482, 589, 589, 603, 611, 613, 637, 639, 641, 641, 715, 716, 728], "ζ = 3/4*": [46, 78, 102, 103, 113, 114, 119, 121, 126, 129, 134, 142, 158, 160, 173, 178, 182, 183, 193, 200, 201, 216, 219, 220, 228, 229, 231, 239, 241, 246, 253, 262, 266, 273, 273, 280, 288, 298, 326, 327, 337, 358, 366, 380, 382, 389, 412, 416, 429, 439, 447, 454, 462, 486, 553, 563, 603, 607, 632, 637, 650, 663, 680, 699, 721, 722], "ζ = 3/2": [18, 85, 92, 98, 120, 120, 123, 124, 124, 124, 138, 153, 161, 162, 169, 174, 175, 186, 202, 203, 206, 208, 217, 219, 223, 224, 231, 236, 240, 250, 259, 263, 273, 275, 276, 279, 291, 299, 307, 327, 327, 350, 370, 380, 393, 401, 403, 422, 422, 439, 449, 455, 462, 485, 548, 569, 613, 618, 628, 635, 637, 651, 683, 707, 721, 721]}, "(ζ, ζ, 0)": {"ζ = 0": [0, 0, 0, 103, 103, 129, 141, 144, 146, 147, 147, 152, 152, 160, 162, 162, 165, 165, 171, 188, 210, 220, 220, 231, 231, 233, 236, 240, 244, 244, 251, 254, 258, 265, 275, 306, 306, 314, 319, 335, 341, 354, 374, 383, 383, 411, 416, 421, 421, 432, 432, 443, 480, 482, 589, 589, 603, 611, 613, 637, 639, 641, 641, 715, 716, 728], "ζ = 1/3*": [49, 77, 98, 100, 108, 115, 123, 124, 128, 129, 141, 148, 166, 167, 168, 172, 179, 181, 199, 200, 202, 207, 215, 220, 221, 229, 231, 237, 246, 247, 253, 261, 261, 271, 274, 289, 294, 305, 311, 331, 333, 351, 371, 381, 392, 405, 406, 420, 421, 440, 441, 451, 468, 484, 555, 575, 612, 616, 628, 628, 639, 649, 675, 711, 719, 721], "ζ = 1/2": [18, 85, 92, 98, 120, 120, 123, 124, 124, 124, 138, 153, 161, 162, 169, 174, 175, 186, 202, 203, 206, 208, 217, 219, 223, 224, 231, 236, 240, 250, 259, 263, 273, 275, 276, 279, 291, 299, 307, 327, 327, 350, 370, 380, 393, 401, 403, 422, 422, 439, 449, 455, 462, 485, 548, 569, 613, 618, 628, 635, 637, 651, 683, 707, 721, 721]}, "(0, 0, ζ)": {"ζ = 0": [0, 0, 0, 103, 103, 129, 129, 143, 146, 146, 147, 147, 152, 160, 162, 162, 165, 165, 171, 188, 213, 220, 220, 231, 231, 233, 236, 240, 240, 244, 244, 258, 258, 260, 265, 306, 306, 319, 335, 341, 341, 374, 374, 383, 383, 411, 421, 421, 426, 432, 432, 432, 443, 480, 589, 589, 611, 611, 637, 639, 639, 641, 641, 715, 716, 724], "ζ = 3/4*": [73, 73, 88, 88, 108, 108, 110, 120, 132, 135, 135, 140, 151, 151, 176, 178, 178, 180, 180, 205, 205, 208, 223, 229, 229, 229, 239, 239, 245, 245, 254, 254, 254, 269, 284, 288, 294, 294, 325, 325, 348, 367, 367, 387, 390, 390, 407, 407, 425, 439, 453, 453, 454, 481, 563, 563, 611, 611, 631, 632, 632, 677, 677, 696, 720, 724], "ζ = 3/2": [91, 91, 91, 91, 92, 92, 138, 138, 138, 138, 156, 156, 167, 167, 167, 167, 188, 188, 188, 188, 192, 192, 220, 220, 220, 220, 241, 241, 249, 249, 249, 249, 271, 271, 297, 297, 304, 304, 304, 304, 349, 349, 365, 365, 365, 365, 432, 432, 440, 440, 440, 440, 476, 476, 570, 570, 570, 570, 654, 654, 674, 674, 674, 674, 723, 723]}}, "density_of_states": {"bin_width_cm-1": 40, "percent_of_modes": [0, 2, 8, 10, 10, 13, 10, 6, 5, 5, 7, 5, 1, 1, 3, 5, 3, 3, 2]}, "mean_frequency_cm-1": 324, "mean_frequency_by_element_cm-1": {"Li": 278, "Ca": 220, "Sb": 252, "O": 395}, "debye_temperature_of_the_mean_frequency_K": 621, "widest_gap_cm-1": 61, "branch_groups": [{"branches": 54, "range_cm-1": [0, 487], "kinetic_energy_percent": {"O": 46, "Ca": 33, "Li": 11, "Sb": 10}}, {"branches": 12, "range_cm-1": [548, 728], "kinetic_energy_percent": {"O": 93}}], "zero_point_energy_meV_per_atom": 60.2, "vibrational_free_energy_meV_per_atom": {"50 K": 60, "100 K": 59, "200 K": 49, "298 K": 31, "600 K": -61, "1000 K": -239}, "vibrational_entropy_J_per_K_mol_atoms": {"50 K": 1.2, "100 K": 5.0, "200 K": 13.8, "298 K": 21.0, "600 K": 36.4, "1000 K": 48.6}, "isochoric_heat_capacity_J_per_K_mol_atoms": {"50 K": 2.9, "100 K": 8.8, "200 K": 16.3, "298 K": 19.9, "600 K": 23.4, "1000 K": 24.4}, "isochoric_specific_heat_at_298_K_J_per_g_K": 0.635, "mean_on_site_force_constant_N_per_m": {"Li": 40, "Ca": 130, "Sb": 668, "O": 184}, "rms_displacement_along_one_axis_at_298_K_Å": null, "rms_displacement_along_one_axis_at_0_K_Å": null, "rms_displacement_by_axis_at_298_K_Å": null}, "structure": {"cell": {"a": 9.387, "c": 10.824}, "sites": [["Li", "6a", 0, 0, 0.25], ["Ca", "18e", 0.3458, 0, 0.25], ["Sb", "6b", 0, 0, 0], ["O", "36f", 0.0332, 0.1864, 0.3945]], "relaxed_in": "r²SCAN", "starting_structure": "a calculated one from the Materials Cloud three-dimensional crystals database, as copied in the data set Massive Atomic Diversity"}, "ground_state": {"method": "r²SCAN", "program": "dft", "energy_above_hull_meV_per_atom": 0, "magnetic_order": "none"}, "notes_on_the_results": {"notes": ["The mode of 18 cm⁻¹ at q = (0, 1/2, 1) is within the calculation's noise of zero, and so might be imaginary.", "The zone's boundary is listed only where a wave doubles the cell. The softest mode there has 84% of its kinetic energy on O and 11% on Ca. O moves furthest.", "A mode at Γ or on the zone's boundary is too soft, beside the calculation's noise, to be sure of its frequency or that it's real, so the displacements are unsettled and may be far off, and the sums at 50 to 200 K are less sure than the rest."]}, "run_times": {"this_property": ["r²SCAN single point (22 atoms, 4×4×4 k-mesh): 14 s on 4 vCPUs (AMD EPYC).", "r²SCAN single point, 56 runs: from 7 s (22 atoms, 4×4×4 k-mesh) to 40 s (44 atoms, 32 k-points) on 16 vCPUs (AMD EPYC), summing to 19 min.", "r²SCAN DFPT permittivity and Born charges with their ground state (22 atoms, 54 k-points, further k-points of its own for the field's response): 16 s on 16 vCPUs (AMD EPYC).", "phonopy, phonon spectrum and thermal properties from given force constants (22 atoms): 6 s on 4 vCPUs (Intel Xeon).", "phonopy, phonon density of states from given force constants (22 atoms): 2 s on 4 vCPUs (Intel Xeon).", "phonopy, phonon dispersion from given force constants (22 atoms): 2 s on 4 vCPUs (Intel Xeon).", "Together these used 5.0 vCPU-hours."]}}